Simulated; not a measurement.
{"formula": "CrMnSi2", "space_group": "P2_1", "property": "magnetic moments under pressure", "method": {"name": "r²SCAN, from cells of slightly less and more volume with the shape and atoms relaxed, at 0 K", "program": "dft", "known_error": "In our tests of r²SCAN on three strongly magnetic metals, the net moment's fall with pressure was within 12% of the measured one in two of them, but three times too small in YFe₂, and in 29 crystals whose d ln m/d ln V was 1 or more, another meta-GGA found no magnetic order in half, and typically differed by a factor of two in the rest."}, "notes": ["r²SCAN can give V, Cr or Mn moments that are too large, or that the real metal lacks, and may then make it far too soft. In one test, on ten metals in which a third or more of the atoms were of those elements and had at least 1 μB, three bulk moduli were 24 to 43% below the measured ones, and the rest within 18%.", "The remaining notes are on the crystal's structure and ground state.", "r²SCAN puts the magnetic metals Cr, Fe and Co too low in energy beside many of their compounds, so one that has been made can seem unstable, most of all where that element is among its competing phases.", "r²SCAN can give a metal moments that are too large, or that the real one lacks, and can choose the wrong order."], "structure": {"cell": {"a": 4.563, "b": 4.567, "c": 4.565, "beta": 90.22}, "sites": [["Cr", "2a", 0.1392, 0, 0.1136], ["Mn", "2a", 0.3647, 0.726, 0.6123], ["Si", "2a", 0.1547, 0.2063, 0.5956], ["Si", "2a", 0.3436, 0.5167, 0.0941]], "relaxed_in": "r²SCAN", "starting_structure": "a calculated one from the Materials Project"}, "values": {"log_moment_slope_with_log_volume": 0.84, "hydrostatic_bulk_modulus_GPa": 197}, "ground_state": {"method": "r²SCAN", "program": "dft", "energy_above_hull_meV_per_atom": 42, "magnetic_order": "ferromagnetic"}, "notes_on_the_results": {"notes": ["With 2% less and more volume (steps of 0.02 in ln V), and the shape and atoms relaxed, in the same magnetic order, the pressure changes by +4.10 and −3.77 GPa, which is a bulk modulus of 197 GPa. Each 1% of volume changes a by 0.33%, b by 0.33% and c by 0.34%, and the angles too.", "The integral of the spin density's size, which is 0.91 μB per atom, changes by −1.83% when squeezed and by +1.52% when stretched, so d ln m/d ln V is 0.84. The net moment changes by −0.021 and +0.007 μB per formula unit."]}, "run_times": {"this_property": ["r²SCAN relaxation in a fixed cell, 7 runs (8 atoms, 896 k-points, spin-polarised): from 28 s (2 steps) to 2.6 min (4 steps) on 16 vCPUs, summing to 6.5 min."]}}